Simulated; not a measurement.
{"formula": "CaZn2Sb2", "space_group": "P-3m1", "property": "relaxed structure and formation energy", "method": {"name": "r²SCAN+rVV10", "program": "dft", "known_error": "On compounds with a large volume per atom in our tests, it missed measured formation enthalpies by 0.06 eV per atom and volumes by 1.7% on average."}, "notes": ["A learned potential took the relaxation's first steps, and DFT finished it. No distortion of lower symmetry was looked for, except any that an order of spins or orbitals brings, so the crystal may be unstable against one.", "The values with spin–orbit coupling rest on a further run, with no atom moved. All the others leave it out.", "The hull is built from a list of measured and predicted phases of these elements, in the same method. Most of those were relaxed by a learned potential and then loosely by DFT, which in a few left the potential's cell as it was.", "The formation energy is relative to fcc Ca, hcp Zn and rhombohedral Sb.", "With spin–orbit coupling a gap in r²SCAN+rVV10 is usually too narrow, so it needn't be nearer the real one than the gap without."], "caution": "Some of these results are doubtful; see the notes after them.", "structure": {"cell": {"a": 4.42, "c": 7.414}, "sites": [["Ca", "1a", 0, 0, 0], ["Zn", "2d", "1/3", "2/3", 0.3683], ["Sb", "2d", "1/3", "2/3", 0.7421]], "relaxed_in": "r²SCAN+rVV10", "before_relaxation": {"source": "a measured one from the Crystallography Open Database", "space_group": "P-3m1", "cell": {"a": 4.441, "c": 7.464}, "sites": [["Ca", "1a", 0, 0, 0], ["Zn", "2d", "1/3", "2/3", 0.3693], ["Sb", "2d", "1/3", "2/3", 0.7429]]}}, "values": {"formation_energy_eV_per_atom": -0.553, "energy_above_hull_meV_per_atom": 0, "cohesive_energy_eV_per_atom": 2.79, "band_gap_eV": 0.16, "gap_is_direct": true, "least_direct_gap_eV": 0.16, "density_g_per_cm3": 5.48, "volume_Å3_per_atom": 25.09, "magnetic_order": "none", "formation_energy_with_spin_orbit_eV_per_atom": -0.552, "band_gap_with_spin_orbit_eV": 0.0, "dimensions_of_bonding": 3, "is_polar": false, "nearest_neighbours_Å": {"Zn–Sb": 2.68, "Ca–Sb": 3.19}, "neighbours": {"Ca": "6 Sb at 3.19 Å and 6 Zn at 3.74 Å", "Zn": "4 Sb (3 at 2.68 and 1 at 2.77 Å), 3 Zn at 3.21 Å and 3 Ca at 3.74 Å", "Sb": "4 Zn (3 at 2.68 and 1 at 2.77 Å) and 3 Ca at 3.19 Å"}, "lowest_mixture_of_other_formulas": [{"formula": "Ca2Zn2Sb3", "space_group": "C2/m", "share_of_atoms": 0.674, "formation_energy_eV_per_atom": -0.714, "structure_is_from": "Alexandria"}, {"formula": "ZnSb", "space_group": "Pbca", "share_of_atoms": 0.223, "formation_energy_eV_per_atom": -0.055, "structure_is_from": "the Materials Project"}, {"formula": "Ca4Zn51", "space_group": "R-3", "share_of_atoms": 0.104, "formation_energy_eV_per_atom": -0.193, "structure_is_from": "the Materials Project"}], "energy_above_that_mixture_meV_per_atom": -39}, "measured": ["Measured at an unlisted temperature: a = 4.441 Å and c = 7.464 Å (Zeitschrift für Naturforschung B 33, 382, 1978; COD 7221359). The relaxed volume is 1.6% smaller. In the measured cell, the relaxed fractional coordinates put every atom within 0.01 Å of its measured place.", "The measured hole mass is about 0.6 mₑ, a density-of-states mass, from the Seebeck coefficient (assessed by Toberer et al., Dalton Transactions, 2010).", "The measured longitudinal speed of sound is 3.9 km/s, on a polycrystal (Wood et al., Journal of Materials Chemistry A, 2018).", "The measured transverse speed of sound is 2.09 km/s, on a polycrystal (Wood et al., Journal of Materials Chemistry A, 2018).", "The measured Debye temperature is 234 K, from the low-temperature heat capacity, on a single crystal (May et al., arXiv:1202.4004, 2012).", "The measured thermal conductivity of the lattice is 2.5 W/(m K), at 302 K (quoted on the web site rsc.org).", "Measured: band gap 0.26 eV (polycrystal, thermal gap from the Seebeck maximum).", "Measured: volume 25.50 Å³/atom (diffraction)."], "notes_on_the_results": {"notes": ["With a gap as narrow as this crystal's, r²SCAN+rVV10 can put the wrong valley lowest, as it does in Ge.", "Learned potentials relaxed some other structures of this formula and put them higher, and DFT didn't calculate them. The nearest is in space group Pnma, and is estimated to lie about 70 meV per atom higher.", "The relaxed crystal is itself among the listed phases, one from the Materials Project, and the Materials Project or the COD lists a sample in its space group.", "No moments survive from a start with parallel spins.", "The band gap is direct, at Γ.", "With spin–orbit coupling it has no gap, as the valence and conduction bands overlap by at least 0.03 eV.", "In r²SCAN+rVV10, a gap as narrow as this crystal's is often half the real one, or less."]}, "run_times": {"relaxation_and_ground_state": ["r²SCAN+rVV10 single point, 6 runs (5 atoms): from 3 s (144 k-points, light settings) to 12 s (75 k-points, spin-polarised) on 4 vCPUs, summing to 44 s.", "r²SCAN+rVV10 relaxation (5 atoms, 196 k-points, 6 steps): 29 s on 4 vCPUs (AMD EPYC).", "r²SCAN+rVV10 single point with band energies, 3 runs (5 atoms, 240 k-points): from 5 s (bands at 3 k-points) to 11 s (bands at 139 k-points) on 4 vCPUs, summing to 24 s.", "r²SCAN+rVV10+SOC single point with band energies (5 atoms, 144 k-points, bands at 9 k-points): 4 s on one H100 GPU.", "Together these used 6.5 vCPU-minutes and 4 s of an H100."]}}